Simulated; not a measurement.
{"material": "amorphous SiO₂/largely crystalline HfO₂ with an oxide layer of 75% Sr and 25% B", "family": "dipole layers between amorphous silica and largely crystalline hafnia", "design": {"dopant": "B", "codopant": "Sr", "share": 75}, "added_cations_1e14_per_cm2": {"B": 1.81, "Sr": 5.44}, "method": "Learned potentials made this structure. NEP89 quenched the two films, and PET-MAD relaxed them, and then, with every mass set to 25 u, melted the middle of the stack at 5000 K, held it at 3200 K for 4.5 ps, cooled it to 1400 K in 9 ps and then to 100 K, and relaxed it. r²SCAN at 500 eV (PAW, Γ point, dipole correction) then relaxed it for up to 12 steps, towards 0.12 eV/Å. Atoms tagged 0 stayed where the potentials put them, and those tagged 2 moved as one body. The undoped stacks' and crystalline oxides' values were calculated beforehand in the DFT code, with the same PAW files. A threshold shift is the vacuum step of a blank, which is the same stack with a layer of HfO₂, less this stack's.", "check_against_measurements": "This method missed its check: for six elements, differences between mean shifts were 0.32 V off, where 0.25 was allowed and predicting no change gives 0.44. That supports a large change's direction, and not its size. The other quantities are unchecked. No measured shift was compared for B. Measured with Sr alone, in other stacks: the most negative of five caps of unknown dose (Kirsch et al., Applied Physics Letters, 2008), whose shifts were 0.25 to 0.6 V in size (Sivasubramani et al., VLSI Symposium 2007).", "limits": "There is no silicon channel, gate metal or fixed charge, and the layer was put at the interface by hand. The potentials have no explicit long-range electrostatics. PET-MAD's energies favour large dipoles more than r²SCAN's do, so it probably exaggerates differences between layers. The slab's free faces can set its gap. The melt's height is fixed by an assumed volume for each oxide, which the added thickness mostly repeats.", "note": "This is one small glass. Its step scatters from glass to glass by 0.6 to 1.2 V, depending on the layer, so only the mean of many is a prediction. A state's shares are as the DFT code divides it among the atoms, and another division would give other shares.", "zero_of_the_shifts": "The blank only adds HfO₂ to HfO₂, which should shift nothing, yet its vacuum step lies 0.26 ± 0.05 V from that of the stack with no layer, for an unknown cause. So the zero of these shifts is unsure by about that much, and those from the blank were mostly more negative than the measured ones.", "threshold_shift_of_all_cells_V": {"mean": -0.932, "standard_error": 0.089, "cells": 127, "mean_from_the_stack_with_no_layer": -0.661}, "r2SCAN": {"vacuum_step_hafnia_less_silica_eV": -0.185, "slab_gap_eV": 4.165, "highest_filled_state_shares": {"O": 0.95, "Si": 0.0, "Hf": 0.05, "Sr": 0.0, "B": 0.0}, "lowest_empty_state_shares": {"O": 0.66, "Si": 0.19, "Hf": 0.04, "Sr": 0.1, "B": 0.01}, "threshold_shift_V": -1.232, "largest_force_left_eV_per_angstrom": 0.11, "dopants": {"B": {"effective_coordination_number": 2.99, "oxygen_bond_angstrom": 1.382, "share_of_its_oxygens_on_Si": 0.17, "share_of_its_oxygens_on_Hf": 0.67}, "Sr": {"effective_coordination_number": 5.08, "oxygen_bond_angstrom": 2.544, "share_of_its_oxygens_on_Si": 0.37, "share_of_its_oxygens_on_Hf": 0.67}}, "Si_O_Si_bridges": 44, "oxygens_on_one_Si": 9, "O_O_bonds": 0}, "structure_from_the_learned_potentials": {"cell_angstrom": [10.5, 10.5, 29.0], "elements": "O O O O O O Si O O O O O Si Si O O Si O O Si O O Si Si O O O Si O Si Si O O O O O Si O O O Si O O Si Si Si O Si Si Si Si Si O O Si Si O O O O O Si O O Si O O O O O O O Hf O Hf Hf O Hf Hf Hf O Hf O O O O O O O Hf Hf O Hf Hf O O O O Hf O O O Hf O O O O Hf O O O O O Hf O O O Hf Hf Hf O Hf O O O Hf Hf O O O O O O O O O O Hf Hf O O O Hf O Sr O B B Sr Sr O O Sr O O O Sr Sr O O O", "tags": "11011101000011110100001111110101011001101010001011111001111110011000000121112121222212212121211121221121211211122111211112222122112212222121112211111111111111111", "positions_angstrom": [[9.005, 4.201, 11.223], [4.353, 1.016, 10.814], [5.738, 10.232, 6.25], [0.273, 6.087, 11.335], [2.396, 4.034, 14.191], [5.648, 8.039, 10.62], [6.43, 6.566, 7.479], [4.502, 3.914, 12.992], [1.25, 0.537, 7.363], [0.655, 1.933, 5.243], [3.642, 8.702, 6.688], [6.142, 5.999, 9.0], [7.895, 0.62, 12.825], [6.407, 6.641, 10.429], [10.065, 1.346, 9.067], [4.162, 0.869, 13.479], [0.728, 7.141, 7.88], [2.157, 1.66, 9.552], [9.621, 7.134, 5.333], [8.644, 1.46, 8.218], [10.139, 5.967, 7.637], [3.02, 0.403, 5.57], [5.937, 4.356, 12.419], [10.443, 9.525, 12.854], [0.208, 8.38, 14.012], [7.824, 1.261, 14.299], [0.461, 8.759, 11.532], [3.911, 4.719, 14.309], [0.461, 9.756, 5.138], [9.98, 6.938, 14.274], [0.999, 1.764, 8.4], [5.715, 5.735, 11.576], [2.16, 6.698, 7.227], [0.935, 7.505, 9.385], [8.618, 1.725, 11.796], [4.944, 6.432, 6.764], [1.363, 0.512, 5.747], [7.883, 2.479, 9.289], [0.657, 0.41, 13.204], [7.773, 0.113, 7.992], [3.915, 8.222, 10.523], [8.379, 9.39, 5.821], [1.024, 9.298, 16.979], [7.14, 9.61, 6.878], [4.124, 10.233, 6.628], [3.674, 7.267, 7.399], [6.898, 4.769, 13.608], [10.28, 2.947, 6.228], [9.178, 5.824, 11.546], [1.175, 7.426, 10.942], [3.397, 0.507, 9.591], [7.992, 2.915, 10.849], [4.011, 6.317, 14.239], [0.056, 8.493, 7.284], [9.87, 8.713, 5.831], [4.796, 0.151, 12.148], [2.739, 7.266, 11.274], [6.426, 0.199, 12.286], [6.513, 3.242, 11.382], [4.581, 4.23, 15.704], [1.332, 4.43, 16.623], [9.252, 5.818, 6.281], [8.962, 2.128, 6.766], [8.038, 6.65, 10.734], [1.065, 4.406, 15.055], [9.746, 4.379, 5.637], [3.961, 7.389, 8.994], [6.796, 8.162, 7.542], [7.65, 5.815, 6.686], [4.055, 0.388, 8.121], [0.745, 3.134, 7.543], [2.98, 9.511, 9.949], [5.081, 6.585, 22.332], [9.648, 4.169, 18.685], [4.479, 0.738, 17.444], [8.271, 5.553, 18.504], [5.08, 2.701, 23.805], [9.642, 8.486, 16.976], [3.331, 3.997, 23.435], [1.557, 0.01, 18.616], [1.581, 2.702, 23.808], [6.832, 9.248, 23.433], [10.331, 0.218, 22.047], [6.831, 2.747, 21.851], [6.336, 0.223, 18.101], [5.083, 7.953, 23.803], [5.081, 10.393, 23.857], [5.02, 7.172, 20.113], [3.329, 2.746, 21.85], [1.551, 5.33, 18.404], [3.331, 9.247, 23.433], [10.302, 6.686, 18.086], [6.829, 3.997, 23.435], [10.342, 2.532, 19.626], [8.815, 9.77, 12.757], [1.508, 3.798, 19.711], [3.331, 0.219, 22.044], [9.445, 9.215, 18.861], [8.579, 6.583, 22.333], [10.334, 7.998, 21.847], [3.621, 9.585, 18.386], [1.532, 9.084, 19.969], [10.331, 9.245, 23.434], [2.794, 1.612, 18.06], [3.332, 5.47, 22.046], [0.684, 5.909, 14.547], [5.052, 1.64, 20.166], [1.58, 6.583, 22.331], [8.525, 1.655, 20.126], [6.371, 8.836, 15.939], [3.63, 4.616, 18.717], [8.581, 7.952, 23.804], [8.58, 10.394, 23.862], [6.812, 2.274, 19.144], [7.254, 5.073, 16.849], [9.088, 10.101, 16.017], [10.332, 2.745, 21.853], [7.333, 0.438, 16.221], [10.401, 7.81, 19.847], [3.339, 2.819, 19.642], [1.604, 1.377, 20.249], [5.082, 1.334, 22.333], [3.332, 7.996, 21.848], [1.581, 5.143, 23.858], [5.08, 5.143, 23.86], [5.306, 4.783, 17.452], [1.581, 1.333, 22.335], [8.582, 2.702, 23.808], [2.699, 6.919, 17.92], [7.758, 2.097, 17.194], [8.577, 5.143, 23.861], [6.83, 5.469, 22.046], [1.594, 6.566, 20.191], [6.834, 7.998, 21.848], [1.58, 7.952, 23.802], [6.833, 0.221, 22.045], [1.582, 10.393, 23.861], [3.28, 7.865, 19.603], [10.33, 3.997, 23.437], [0.012, 3.281, 14.559], [5.12, 2.669, 17.884], [8.611, 6.766, 20.186], [8.583, 1.335, 22.336], [10.329, 5.47, 22.047], [3.164, 8.04, 15.908], [6.751, 4.308, 19.172], [4.277, 0.692, 14.823], [6.434, 7.772, 16.839], [6.914, 8.89, 19.704], [6.282, 7.207, 13.829], [9.0, 6.375, 13.082], [4.213, 9.161, 12.086], [0.624, 0.977, 15.655], [5.369, 6.907, 16.934], [9.044, 7.12, 15.537], [3.289, 0.207, 15.643], [0.866, 2.565, 12.3], [8.129, 3.615, 15.24], [7.56, 7.637, 17.666], [5.414, 1.014, 15.548], [0.138, 1.336, 18.071]]}, "structure_after_r2SCAN": {"cell_angstrom": [10.5, 10.5, 29.0], "elements": "O O O O O O Si O O O O O Si Si O O Si O O Si O O Si Si O O O Si O Si Si O O O O O Si O O O Si O O Si Si Si O Si Si Si Si Si O O Si Si O O O O O Si O O Si O O O O O O O Hf O Hf Hf O Hf Hf Hf O Hf O O O O O O O Hf Hf O Hf Hf O O O O Hf O O O Hf O O O O Hf O O O O O Hf O O O Hf Hf Hf O Hf O O O Hf Hf O O O O O O O O O O Hf Hf O O O Hf O Sr O B B Sr Sr O O Sr O O O Sr Sr O O O", "tags": "11011101000011110100001111110101011001101010001011111001111110011000000121112121222212212121211121221121211211122111211112222122112212222121112211111111111111111", "positions_angstrom": [[8.885, 4.054, 11.176], [4.241, 0.949, 10.85], [5.738, 10.232, 6.25], [0.187, 5.943, 11.3], [2.099, 3.846, 14.091], [5.57, 7.947, 10.689], [6.43, 6.566, 7.479], [4.274, 3.785, 12.878], [1.25, 0.537, 7.363], [0.655, 1.933, 5.243], [3.642, 8.702, 6.688], [6.142, 5.999, 9.0], [7.698, 0.458, 12.871], [6.371, 6.579, 10.471], [10.061, 1.352, 9.062], [3.811, 0.687, 13.497], [0.728, 7.141, 7.88], [2.139, 1.628, 9.544], [9.621, 7.134, 5.333], [8.644, 1.46, 8.218], [10.139, 5.967, 7.637], [3.02, 0.403, 5.57], [5.766, 4.178, 12.399], [10.193, 9.294, 12.874], [-0.138, 8.129, 14.03], [7.646, 0.99, 14.391], [0.333, 8.583, 11.579], [3.644, 4.461, 14.254], [0.461, 9.756, 5.138], [9.68, 6.669, 14.275], [0.999, 1.764, 8.4], [5.741, 5.624, 11.624], [2.16, 6.698, 7.227], [0.874, 7.458, 9.396], [8.404, 1.589, 11.85], [4.944, 6.432, 6.764], [1.363, 0.512, 5.747], [7.826, 2.406, 9.286], [0.395, 0.164, 13.279], [7.773, 0.113, 7.992], [3.838, 8.164, 10.538], [8.379, 9.39, 5.821], [0.538, 8.883, 16.987], [7.14, 9.61, 6.878], [4.124, 10.233, 6.628], [3.674, 7.267, 7.399], [6.672, 4.422, 13.674], [10.28, 2.947, 6.228], [9.093, 5.667, 11.477], [1.088, 7.294, 10.95], [3.352, 0.453, 9.581], [7.851, 2.788, 10.865], [3.79, 6.053, 14.283], [0.056, 8.493, 7.284], [9.87, 8.713, 5.831], [4.589, 0.058, 12.19], [2.663, 7.154, 11.231], [6.198, 0.124, 12.385], [6.346, 3.121, 11.309], [4.207, 3.845, 15.642], [0.967, 4.007, 16.588], [9.252, 5.818, 6.281], [8.962, 2.128, 6.766], [8.017, 6.569, 10.667], [0.77, 4.119, 15.01], [9.746, 4.379, 5.637], [3.961, 7.389, 8.994], [6.796, 8.162, 7.542], [7.65, 5.815, 6.686], [4.055, 0.388, 8.121], [0.745, 3.134, 7.543], [2.911, 9.454, 9.892], [4.513, 6.091, 22.36], [9.164, 3.732, 18.658], [4.013, 0.289, 17.474], [7.76, 5.105, 18.533], [4.512, 2.207, 23.834], [9.166, 8.062, 17.019], [2.762, 3.503, 23.464], [1.056, -0.446, 18.645], [1.013, 2.208, 23.836], [6.264, 8.754, 23.461], [9.763, -0.276, 22.075], [6.262, 2.253, 21.879], [5.886, -0.176, 18.16], [4.515, 7.459, 23.832], [4.512, 9.899, 23.886], [4.467, 6.69, 20.15], [2.76, 2.252, 21.879], [1.04, 4.872, 18.41], [2.762, 8.753, 23.461], [9.792, 6.245, 18.088], [6.26, 3.503, 23.464], [9.799, 2.079, 19.641], [8.583, 9.591, 12.697], [0.963, 3.345, 19.74], [2.762, -0.275, 22.072], [8.949, 8.765, 18.901], [8.01, 6.089, 22.362], [9.766, 7.504, 21.875], [3.121, 9.126, 18.403], [1.003, 8.613, 19.984], [9.763, 8.751, 23.463], [2.315, 1.139, 18.095], [2.764, 4.976, 22.075], [0.395, 5.682, 14.658], [4.492, 1.187, 20.163], [1.012, 6.089, 22.359], [7.993, 1.195, 20.153], [5.827, 8.412, 16.076], [3.096, 4.112, 18.71], [8.013, 7.458, 23.833], [8.012, 9.9, 23.891], [6.279, 1.825, 19.218], [6.766, 4.66, 16.853], [8.592, 9.664, 16.062], [9.763, 2.251, 21.882], [6.906, 0.108, 16.295], [9.877, 7.336, 19.883], [2.761, 2.355, 19.694], [1.045, 0.913, 20.271], [4.514, 0.84, 22.361], [2.764, 7.502, 21.877], [1.012, 4.649, 23.887], [4.512, 4.649, 23.888], [4.824, 4.301, 17.474], [1.012, 0.839, 22.363], [8.014, 2.208, 23.836], [2.168, 6.466, 17.933], [7.331, 1.723, 17.27], [8.009, 4.649, 23.89], [6.261, 4.975, 22.074], [1.053, 6.088, 20.207], [6.266, 7.504, 21.876], [1.012, 7.458, 23.83], [6.265, -0.273, 22.074], [1.013, 9.899, 23.889], [2.745, 7.399, 19.628], [9.761, 3.503, 23.466], [-0.271, 3.016, 14.456], [4.671, 2.215, 17.841], [8.075, 6.297, 20.207], [8.014, 0.841, 22.365], [9.76, 4.976, 22.076], [2.8, 7.638, 15.97], [6.242, 3.868, 19.187], [3.882, 0.378, 14.828], [5.928, 7.338, 16.957], [6.381, 8.41, 19.744], [6.175, 6.803, 14.096], [8.817, 6.092, 13.023], [4.032, 9.071, 12.05], [0.135, 0.619, 15.691], [4.879, 6.465, 17.106], [8.606, 6.789, 15.446], [2.87, -0.116, 15.615], [0.768, 2.278, 12.33], [7.877, 3.286, 15.331], [7.113, 7.178, 17.691], [5.036, 0.582, 15.56], [-0.358, 0.9, 18.09]]}, "run_times": ["melt and quench of 2 cells with the learned potential PET-MAD, 64 runs (161 atoms): 2,542 to 6,473 s each on 4 vCPUs (AMD EPYC, Intel Xeon).", "r²SCAN relaxation, 127 runs (161 atoms): 115 to 875 s each on 16 vCPUs (AMD EPYC, Intel Xeon).", "HSE06 single point, 4 runs (161 atoms): 391 to 465 s each on 16 vCPUs (AMD EPYC)."]}